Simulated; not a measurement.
{"formula": "C11H16Cl4", "space_group": "P2_1", "property": "spin–orbit splittings at the band edges", "method": {"name": "r²SCAN with spin–orbit coupling", "program": "dft", "known_error": "In our tests on 11 semiconductors with no atom heavier than tellurium, r²SCAN's split-off energies were typically 5% under the measured ones (in Carrier and Wei, arXiv:cond-mat/0403409), while its gaps are usually too narrow, and its spin splittings have had only one test against measurement (Sakano et al., arXiv:1205.3005)."}, "notes": ["The bands, and so the gap, were made self-consistent with spin–orbit coupling, with no atom moved.", "Coordinates of k are in the reciprocal axes of the conventional cell.", "The remaining notes are on the crystal's structure and ground state.", "In a crystal of molecules, the gap in r²SCAN+rVV10 was typically 35 to 45% narrower than by G₀W₀ in our tests."], "structure": {"cell": {"a": 6.524, "b": 9.999, "c": 9.733, "beta": 95.9}, "sites": [["C", "2a", 0.0317, 0.0002, 0.481], ["C", "2a", 0.0863, 0, 0.3347], ["C", "2a", 0.0774, 0.8708, 0.2557], ["C", "2a", 0.1536, 0.1117, 0.2792], ["C", "2a", 0.198, 0.5013, 0.501], ["C", "2a", 0.2001, 0.9922, 0.0533], ["C", "2a", 0.2241, 0.1216, 0.1385], ["C", "2a", 0.2292, 0.8695, 0.1468], ["C", "2a", 0.3067, 0.1173, 0.8458], ["C", "2a", 0.3008, 0.8678, 0.8426], ["C", "2a", 0.3343, 0.9914, 0.9325], ["H", "2a", 0.079, 0.3544, 0.7938], ["H", "2a", 0.0416, 0.989, 0.0021], ["H", "2a", 0.0955, 0.9118, 0.5365], ["H", "2a", 0.0957, 0.0889, 0.5355], ["H", "2a", 0.1443, 0.1251, 0.8056], ["H", "2a", 0.1389, 0.8639, 0.8003], ["H", "2a", 0.1098, 0.7871, 0.3273], ["H", "2a", 0.1646, 0.203, 0.3401], ["H", "2a", 0.1425, 0.2042, 0.0825], ["H", "2a", 0.2093, 0.7773, 0.0867], ["H", "2a", 0.3498, 0.2073, 0.9048], ["H", "2a", 0.3372, 0.7755, 0.8991], ["H", "2a", 0.3989, 0.112, 0.7586], ["H", "2a", 0.3957, 0.8733, 0.7568], ["H", "2a", 0.3867, 0.1518, 0.1504], ["H", "2a", 0.3866, 0.8695, 0.1976], ["Cl", "2a", 0.2306, 0.5024, 0.3193], ["Cl", "2a", 0.3204, 0.6458, 0.5778], ["Cl", "2a", 0.3277, 0.3566, 0.5739], ["Cl", "2a", 0.3887, 0.4885, -0.0048]], "relaxed_in": "r²SCAN+rVV10", "starting_structure": "a measured one from the Crystallography Open Database"}, "values": {"r²SCAN_gap_without_the_coupling_eV": 3.72, "r²SCAN_gap_with_the_coupling_eV": 3.72, "valence_top_at": "Γ", "conduction_bottom_at": "near k = (0.37, 0, 0.38)", "valence_spin_splitting_meV": 0, "valence_spin_splitting_coefficient_α_eV_Å": "under 0.05", "conduction_spin_splitting_meV": 1, "conduction_spin_splitting_coefficient_α_eV_Å": "under 0.05"}, "ground_state": {"method": "r²SCAN+rVV10", "program": "dft", "energy_above_hull_meV_per_atom": 109, "magnetic_order": "none"}, "notes_on_the_results": {"notes": ["Without the coupling, neither edge is a threefold level that lies clear of the other bands, so no split-off energy is given.", "Spins at the valence edge: the band's two branches lie within 1 meV of each other. Near Γ they have no splitting that is linear in k, or one with a coefficient under 0.05 eV Å.", "Spins at the conduction edge: the band's two branches lie within 1 meV of each other. Near the zone-boundary point k = (0.5, 0, −0.5) they have no splitting that is linear in k, or one with a coefficient under 0.05 eV Å.", "The remaining notes are on the crystal's structure and ground state.", "Its volume ends 9% smaller and its cell's c ends 9% shorter than in the measured structure from which it began. The calculation leaves out thermal and zero-point expansion."]}, "run_times": {"this_property": ["r²SCAN single point, 2 runs (62 atoms): 10 s (16 k-points) and 36 s (60 k-points) on 16 vCPUs (Intel Xeon).", "r²SCAN single point with band energies, 2 runs (62 atoms, 16 k-points): 35 s (bands at 32 k-points) and 41 s (bands at 69 k-points) on 16 vCPUs (Intel Xeon).", "r²SCAN+SOC single point with band energies (62 atoms, 16 k-points, with a search for the band edges over many further k-points): 2.7 min on 16 vCPUs (Intel Xeon).", "Together these used 76 vCPU-minutes."]}}